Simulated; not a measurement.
{"material": "monolayer PdSe₂ on Sc(10-10)", "family": "contacts to monolayer semiconductors", "design": {"channel": "PdSe2", "contact": "Sc", "face": "(10-10)"}, "method": "r²SCAN+rVV10 with PAW at 420 eV and 0.1 eV of Gaussian smearing relaxes one sheet on a slab at least 6.5 Å thick, from a structure that the learned potential PET-MAD has chosen and relaxed. A metal's values are the mean of two thicknesses. The free sheet's band edges are HSE06's, with spin–orbit shifts from r²SCAN in VASP.", "check_against_measurements": {"summary": "Against published spectra of 18 monolayers on clean conductors (such as those of Bruix et al.), hole barriers were 0.20 eV off (root mean square, and 0.64 at worst), and the change from one channel to another 0.13 eV off, while three monolayer transistors' electron barriers (Xing et al. and Liu et al.) were 0.16 to 0.63 eV under the calculated ones. The change from one contact to another is much less sure: in those spectra it was 0.23 eV off, no better than predicting no change (0.20), and in devices, mostly of thicker flakes that were calculated as one sheet, it was 0.34 eV off against 0.42, a gain that rests on one laboratory's series, with only 5 of 14 large calculated changes measured at half their size or more. One more measured contact gave no result, as its relaxation didn't settle. A later comparison, with one spectrum each of MoSSe, WSSe, PtTe₂, phosphorene, arsenene and PbI₂ (such as that of Sakano et al.), was worse: their hole barriers were 0.38 eV off (0.73 for phosphorene), and a change of channel 0.41 eV, against 0.73 for predicting none. Beyond those, only the dichalcogenides of Mo and W, PtSe₂, InSe and GaSe were compared. The other properties, the metallic compounds and most of the other contacts weren't.", "properties": {"electron barrier": {"bar": "missed, with an error of 0.23 eV in a change of contact in spectra, against 0.20 for predicting no change, though it met the bar in devices and, over all the spectra, for a change of channel", "least_change_taken_as_resolved": "0.45 eV"}, "hole barrier": {"bar": "missed, with an error of 0.23 eV in a change of contact in spectra, against 0.20 for predicting no change, though it met the bar in devices and, over all the spectra, for a change of channel", "least_change_taken_as_resolved": "0.45 eV"}}, "failed": {"a barrier's change between two contacts, against spectra": "an error in a change of 0.23 eV, against a bar of 0.40 and 0.20 for predicting no change, though it beat that against devices"}}, "no_result": "The atoms were still rearranging after 58 steps of relaxation.", "run_times": ["starting structure from the learned potential PET-MAD, 2 runs (102 to 124 atoms): 128 to 156 s each on 16 vCPUs (AMD EPYC).", "r²SCAN+rVV10 relaxation in our DFT code, 5 runs (102 to 124 atoms): 2,266 to 5,596 s each on 60 vCPUs (AMD EPYC)."]}